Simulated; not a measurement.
{"formula": "BaCa(CO3)2", "space_group": "P2_1/m", "property": "point defect", "of": {"defect": "Tb on Ca's site"}, "method": {"name": "HSE06 supercell at one k-point, with the atoms held where r²SCAN left them after a search in PBEsol, and corrected for its size, with the 4f electrons of Tb held in the core, as many as Tb³⁺ has", "program": "VASP 6.6.1, with our DFT code for the band gap and the permittivities, and pydefect 0.10.1 for the correction", "known_error": "This sort of defect wasn't checked systematically, but donors' levels deeper than 0.1 eV were 0.3 eV from measured ones on average, and anion vacancies' 0.5 eV; any level at which the 4f shell of Tb gains or loses an electron is missing, and so is any charge that needs one."}, "notes": ["Charges from +1 to −3 were calculated, in a supercell of 80 atoms whose images lie 10.3 Å apart. There, at one mean-value k-point, away from Γ, VASP relaxed 17 defect structures with PBEsol, and then, with r²SCAN, the best at each charge that the defect held. A relaxation stops, often at its first step in the second functional, once it is predicted to gain under 4 meV more in the first or 8 meV in the second, and that gain is counted. One that runs out of steps may have up to 50 meV left. The size correction (after Kumagai and Oba) uses a static permittivity of 7.4 to 9.6 by axis.", "The 4f electrons of Tb are held in the core, so any band edge, level or trapping that they would bring is left out.", "The remaining notes are on the crystal's structure and ground state.", "The gap in r²SCAN is typically 20 to 30% too narrow, by our tests."], "caution": "Some of these results are doubtful; see the notes after them.", "structure": {"cell": {"a": 6.541, "b": 5.249, "c": 8.094, "beta": 106.21}, "sites": [["Ba", "2e", 0.2102, 0.25, 0.3518], ["Ca", "2e", 0.3038, 0.25, 0.8767], ["C", "2e", 0.7478, 0.25, 0.399], ["C", "2e", 0.7531, 0.25, 0.8854], ["O", "2e", 0.64, 0.25, 0.5085], ["O", "2e", 0.9374, 0.25, 0.8638], ["O", "4f", 0.1923, 0.5382, 0.6538], ["O", "4f", 0.3475, 0.5394, 0.1064]], "relaxed_in": "r²SCAN", "starting_structure": "a measured one from the Crystallography Open Database"}, "values": {"host_band_gap_eV": 6.72, "stable_charges": [1, -1, -2, -3], "transition_levels": [{"charges": "+1/-1", "above_valence_band_eV": 5.09, "below_conduction_band_eV": 1.63}, {"charges": "-1/-2", "above_valence_band_eV": 5.89, "below_conduction_band_eV": 0.83}, {"charges": "-2/-3", "above_valence_band_eV": 6.15, "below_conduction_band_eV": 0.58}]}, "ground_state": {"method": "r²SCAN", "program": "our DFT code", "energy_above_hull_meV_per_atom": 0, "magnetic_order": "none"}, "notes_on_the_results": {"notes": ["VASP then ran HSE06 on five of the defect's structures and on the perfect cell, with the atoms held. Those are the states that were stable in r²SCAN or might become so, and the hybrid hasn't tested any other charge. The valence-band top is the perfect cell's highest level, moved by r²SCAN's step from its k-point to the true top, and the gap of 6.7 eV is HSE06's by our DFT code.", "As the Fermi level rises through the gap, the defect's charge goes from +1 to −1, then −2, then −3. (+1/−1) lies 5.09 eV above the valence-band top and 1.63 eV below the conduction-band bottom. It takes more than one electron at once (negative U), and there the charge 0 lies 0.23 eV higher. (−1/−2) lies 5.89 eV above the valence-band top and 0.83 eV below the conduction-band bottom. (−2/−3) lies 6.15 eV above the valence-band top and 0.58 eV below the conduction-band bottom.", "Counting from the valence-band top, the study from r²SCAN's energies, in the same gap, has (+1/−1) at 4.94 eV; (−1/−2) at 5.71 eV; (−2/−3) at 5.99 eV.", "At a charge of +1, it has 7 O at 2.25 to 2.44 Å, where Ca had 7 O at 2.31 to 2.50 Å. At a charge of −1, it has 7 O at 2.17 to 2.67 Å and 1 C at 2.51 Å, where Ca had 7 O at 2.31 to 2.50 Å, and lies 0.4 Å off the site. At a charge of −2, with one unpaired electron and 54% of the atoms' spin on one C, it has 6 O at 2.19 to 2.54 Å and 1 C at 2.52 Å, where Ca had 7 O at 2.31 to 2.50 Å (of which 1 O is now 2.74 Å away), and lies 0.4 Å off the site. At a charge of −3, it has 7 O at 2.21 to 2.52 Å and 1 C at 2.58 Å, where Ca had 7 O at 2.31 to 2.50 Å, and lies 0.3 Å off the site.", "This Tb has its usual valence at a charge of +1, so at −1, −2 and −3 the last electrons may be trapped on the host's atoms beside it. Only the nearest neighbours are listed, so longer bonds may be left out.", "In the study in r²SCAN, the last electron at a charge of −2 and −3 is bound hardly more deeply, if at all, than one that traps itself in the perfect crystal, which gains 1.86 eV with its self-interaction avoided. So it may belong or pass to the host, and those charges may not be stable. HSE06 often makes so wide a gap too narrow, by a few tenths of an eV or, in the widest, by over 2 eV, so levels may lie further from one edge or both than is given, and one just inside the true gap may be missed."]}, "run_times": {"this_property": ["Our DFT code, r²SCAN single point (20 atoms, 36 k-points): 9 s on 4 vCPUs (AMD EPYC).", "Our DFT code, HSE06 single point with band energies (20 atoms, 24 k-points, bands at 2 k-points): 53 s on 16 vCPUs (AMD EPYC).", "Our DFT code, r²SCAN single point with band energies (20 atoms, 72 k-points, bands at 4 k-points): 15 s on 4 vCPUs (AMD EPYC).", "Our DFT code, r²SCAN DFPT Γ-point phonons, permittivity and Born charges with their ground state (20 atoms, 36 k-points, further k-points of its own for the field's response): 36 s on 16 vCPUs (AMD EPYC).", "pydefect, finite-size charge corrections, 22 runs: 2 to 3 s each on 4 vCPUs, summing to 45 s.", "Its runs, timed or not, include those on the perfect crystal, and the semilocal search for the defect's structures."]}}